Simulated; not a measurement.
{"formula": "CaBi2Ta2O9", "space_group": "Cmc2_1", "property": "point defect", "of": {"defect": "W on Ta's site"}, "method": {"name": "HSE06 supercell at one k-point, with the atoms held where r²SCAN left them after a search in PBEsol, and corrected for its size, with a higher spin's energy counted from its closed shell's by a second code", "program": "VASP 6.6.1, with our DFT code for the band gap and the permittivities, our DFT code for the energy of a higher spin against its closed shell, and pydefect 0.10.1 for the correction", "known_error": "Twenty donors' levels were 0.13 eV from measured ones on average, but the eight deeper than 0.1 eV were 0.3 off and the worst 1.2. None of those checks against measurement had a state whose energy was counted from its closed shell's by a second code, as one is here."}, "notes": ["Charges from +1 to −1 were calculated, in a supercell of 112 atoms whose images lie 11.0 Å apart. There, at one mean-value k-point, away from Γ, VASP relaxed ten defect structures with PBEsol, and then, with r²SCAN, the best at each charge that the defect held. A relaxation stops, often at its first step in the second functional, once it is predicted to gain under 4 meV more in the first or 8 meV in the second, and that gain is counted. One that runs out of steps may have up to 50 meV left. The size correction (after Kumagai and Oba) uses a static permittivity of 55 to 68 by axis.", "Where W has a partly filled d or f shell, its levels are less sure, since its structures and spins come from semilocal functionals, and a hybrid too can misplace such a shell.", "In such a compound of Bi and Ta, HSE06's gap may be too wide as well as too narrow, and the levels' depths err with it.", "Spin–orbit coupling is left out, though it is strong in the 5d shell of W, so any level or spin that involves that shell is less sure.", "The remaining notes are on the crystal's structure and ground state.", "With spin–orbit coupling a gap in r²SCAN is usually too narrow, so it needn't be nearer the real one than the gap without."], "caution": "The crystal's structure or ground state is in some doubt; see the notes after the results.", "values": {"host_band_gap_eV": 4.25, "stable_charges": [1, 0, -1], "transition_levels": [{"charges": "+1/0", "above_valence_band_eV": 3.16, "below_conduction_band_eV": 1.09}, {"charges": "0/-1", "above_valence_band_eV": 3.85, "below_conduction_band_eV": 0.4}]}, "structure": {"cell": {"a": 25.101, "b": 5.435, "c": 5.491}, "sites": [["Ca", "4a", 0, 0.2447, 0], ["Bi", "8b", 0.1989, 0.2213, 0.0418], ["Ta", "8b", 0.0815, 0.2525, 0.4659], ["O", "4a", 0, 0.3274, 0.4297], ["O", "8b", 0.0615, 0.0371, 0.7342], ["O", "8b", 0.0858, 0.4483, 0.1515], ["O", "8b", 0.1543, 0.1722, 0.4522], ["O", "8b", 0.251, 0.484, 0.2635]], "relaxed_in": "r²SCAN", "starting_structure": "a measured one from the Crystallography Open Database"}, "ground_state": {"method": "r²SCAN", "program": "our DFT code", "energy_above_hull_meV_per_atom": 0, "magnetic_order": "none"}, "notes_on_the_results": {"notes": ["VASP then ran HSE06 on three of the defect's structures and on the perfect cell, with the atoms held. Those are the states that were stable in r²SCAN or might become so, with any other spin that lay lowest in PBEsol but that neither of the two could hold, and the hybrid hasn't tested any other charge. The valence-band top is the perfect cell's highest level, moved by r²SCAN's step from its k-point to the true top, and the gap of 4.3 eV is HSE06's by our DFT code. These values leave out spin–orbit coupling, which narrows the ground state's gap by 0.15 eV.", "As the Fermi level rises through the gap, the defect's charge goes from +1 to 0, then −1. (+1/0) lies 3.16 eV above the valence-band top and 1.09 eV below the conduction-band bottom. (0/−1) lies 3.85 eV above the valence-band top and 0.40 eV below the conduction-band bottom.", "At a charge of +1, it has 6 O at 1.80 to 2.04 Å, where Ta had 6 O at 1.88 to 2.10 Å. At a charge of 0, with one unpaired electron and 77% of the atoms' spin on one W, it has 6 O at 1.81 to 2.04 Å, where Ta had 6 O at 1.88 to 2.10 Å. At a charge of −1, with two unpaired electrons and 66% of the atoms' spin on one W, it has 6 O at 1.93 to 2.07 Å, where Ta had 6 O at 1.88 to 2.10 Å.", "Where a closed shell's last filled and first empty orbitals lay close in energy and were at least partly localised, our DFT code relaxed it in r²SCAN both without spin and as a triplet. For the charge of −1, where they lay 0.43 eV apart, the triplet was then relaxed in VASP too, and there it lies 0.04 eV lower than the closed shell, and so takes its place. So the spin at −1 is unsure in r²SCAN. Our DFT code then ran HSE06 on both spins, each held at its own structure in r²SCAN. The higher spin's energy is VASP's for the closed shell plus our DFT code's difference, and its atoms' spins are our DFT code's, by Hirshfeld's partition. In HSE06 the triplet at −1 is 0.20 eV lower than the closed shell, and takes its place. No state with opposed spins and no net moment was sought.", "Each charge's spin was chosen at a k-point that splits degenerate levels, and in PBEsol unless another came close there or a triplet was run as above, so a higher one may be the true one. Only the nearest neighbours are listed, so longer bonds may be left out.", "The remaining notes are on the crystal's structure and ground state.", "Learned potentials relaxed some other structures of this formula and put them higher, and DFT didn't calculate them, so one may still be lower.", "Without spin–orbit coupling, a wide gap in r²SCAN of an oxide of Bi is typically within about 10% of the measured edge of absorption."]}, "run_times": {"this_property": ["Our DFT code, r²SCAN single point (28 atoms, 36 k-points): 22 s on 4 vCPUs (AMD EPYC).", "Our DFT code, HSE06 single point with band energies (28 atoms, 20 k-points, bands at 2 k-points): 2.3 min on 16 vCPUs (AMD EPYC).", "Our DFT code, r²SCAN single point with band energies (28 atoms, 72 k-points, bands at 4 k-points): 21 s on 16 vCPUs (AMD EPYC).", "Our DFT code, r²SCAN DFPT Γ-point phonons, permittivity and Born charges with their ground state (28 atoms, 36 k-points, further k-points of its own for the field's response): 5.5 min on 4 vCPUs (Intel Xeon 6975P-C).", "Our DFT code, r²SCAN DFPT Γ-point phonons with their ground state (28 atoms, 100 k-points): 2.7 min on 16 vCPUs (AMD EPYC).", "pydefect, finite-size charge corrections, 15 runs: 2 to 3 s each on 4 vCPUs, summing to 34 s.", "Our DFT code, r²SCAN relaxation of a supercell's atoms, to compare its spins (112 atoms, 1 k-point, 4 steps): 6.6 min on 4 vCPUs (Intel Xeon).", "Our DFT code, r²SCAN relaxation of a supercell's atoms, to compare its spins (112 atoms, 1 k-point, spin-polarised, 7 steps): 21 min on 16 vCPUs (Intel Xeon).", "Our DFT code, HSE06 single point of a supercell, to compare its spins, 2 runs (112 atoms, 1 k-point): 11 min and 43 min (spin-polarised) on 4 vCPUs (Intel Xeon).", "Its runs, timed or not, include those on the perfect crystal, and the semilocal search for the defect's structures."]}}